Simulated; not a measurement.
{"formula": "Y2CoAl4Si2", "space_group": "I4/mmm", "property": "relaxed structure and formation energy", "method": {"name": "r²SCAN", "program": "dft", "known_error": "On alloys and other crystals with few anions or none in our tests, it missed measured formation enthalpies by 0.05 eV per atom and volumes by 1.5% on average. Its competing phases and elements may have used one too. Put on one zero, their energies agreed within 0.13 meV per atom in nine of ten, but about one magnetic run in fifty ended in another state."}, "notes": ["A learned potential took the relaxation's first steps, and DFT finished it. No distortion of lower symmetry was looked for, except any that an order of spins or orbitals brings, so the crystal may be unstable against one.", "The hull is built from a list of measured and predicted phases of these elements, in the same method. Most of those were relaxed by a learned potential and then loosely by DFT, which in a few left the potential's cell as it was.", "In our tests the cohesive energies of 22 transition metals missed by 0.4 eV per atom on average, and a compound carries its elements' errors in proportion.", "The states at the Fermi level are averaged over about 0.1 eV.", "Our list of phases has no other structure of this formula, so none was compared.", "r²SCAN puts the magnetic metals Cr, Fe and Co too low in energy beside many of their compounds, so one that has been made can seem unstable, most of all where that element is among its competing phases. In our tests, the formation energies of CoSb, Co₂P, Zr₂Co, HfCo₂, FeGe, FeSi and Cr₃Si lay about 0.1 to 0.2 eV per atom above measured ones, but those of Pt's alloys with Cr or Fe (CrPt₃, FePt, FePt₃ and Fe₃Pt) lay about as far below."], "structure": {"cell": {"a": 4.083, "c": 19.311}, "sites": [["Y", "4e", 0, 0, 0.1853], ["Co", "2a", 0, 0, 0], ["Al", "8g", 0, 0.5, 0.0662], ["Si", "4e", 0, 0, 0.3396]], "relaxed_in": "r²SCAN", "before_relaxation": {"source": "a calculated one, made by putting other elements into a structure from the Materials Project or the Crystallography Open Database and relaxing it with the learned potential PET-OMat", "space_group": "I4/mmm", "cell": {"a": 4.092, "c": 19.425}, "sites": [["Y", "4e", 0, 0, 0.186], ["Co", "2a", 0, 0, 0], ["Al", "8g", 0, 0.5, 0.067], ["Si", "4e", 0, 0, 0.3395]]}}, "values": {"formation_energy_eV_per_atom": -0.636, "energy_above_hull_meV_per_atom": 0, "cohesive_energy_eV_per_atom": 4.71, "band_gap_eV": 0.0, "states_at_fermi_level_per_eV_per_atom": 0.22, "unenhanced_sommerfeld_coefficient_mJ_per_K2_per_mol_of_atoms": 0.52, "density_g_per_cm3": 4.13, "volume_Å3_per_atom": 17.89, "magnetic_order": "none", "dimensions_of_bonding": 3, "is_polar": false, "nearest_neighbours_Å": {"Co–Al": 2.41, "Al–Si": 2.73, "Y–Si": 2.93}, "neighbours": {"Y": "5 Si (4 at 2.93 and 1 at 2.98 Å) and 4 Al at 3.08 Å", "Co": "8 Al at 2.41 Å [cube]", "Al": "2 Co at 2.41 Å, 5 Al (1 at 2.56 and 4 at 2.89 Å), 2 Si at 2.73 Å and 2 Y at 3.08 Å", "Si": "4 Al at 2.73 Å and 5 Y (4 at 2.93 and 1 at 2.98 Å)"}, "shortest_distances_of_other_pairs_Å": {"Y–Co": 3.58, "Y–Y": 3.82}, "lowest_mixture_of_other_formulas": [{"formula": "Co2Al5", "space_group": "P6_3/mmc", "share_of_atoms": 0.389, "formation_energy_eV_per_atom": -0.408, "structure_is_from": "the Materials Project"}, {"formula": "YAlSi", "space_group": "Cmcm", "share_of_atoms": 0.333, "formation_energy_eV_per_atom": -0.667, "structure_is_from": "the Materials Project"}, {"formula": "Y2AlSi2", "space_group": "Immm", "share_of_atoms": 0.278, "formation_energy_eV_per_atom": -0.774, "structure_is_from": "the Materials Project"}], "energy_above_that_mixture_meV_per_atom": -40}, "notes_on_the_results": {"notes": ["The formation energy is relative to hcp Y (ferromagnetic in r²SCAN, unlike the real metal; the moments lower it by about 40 meV per atom), ferromagnetic fcc Co (lower in r²SCAN than its usual form), fcc Al and diamond Si.", "The relaxed crystal is itself among the listed phases, one from our own calculations.", "No lower state came from starting with parallel or opposed spins."]}, "run_times": {"relaxation_and_ground_state": ["r²SCAN single point, 8 runs: from 9 s (9 atoms, 64 k-points, spin-polarised) to 27 s (9 atoms, 576 k-points) on 4 vCPUs (AMD EPYC), summing to 2.0 min.", "r²SCAN single point, 2 runs (18 atoms, 100 k-points, spin-polarised, light settings): 9 to 12 s each on 16 vCPUs (AMD EPYC).", "r²SCAN relaxation (9 atoms, 243 k-points, 6 steps): 16 s on 4 vCPUs (AMD EPYC).", "r²SCAN single point with band energies (9 atoms, 288 k-points, bands at 157 k-points): 14 s on 16 vCPUs (AMD EPYC).", "Together these used 19 vCPU-minutes."]}}